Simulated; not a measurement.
{"formula": "RbNa2NpI6", "space_group": "R3", "property": "orbital make-up of the electronic states", "method": {"name": "r²SCAN+U (U = 1 eV on Np), with Löwdin's projections of the states", "program": "dft", "known_error": "We haven't tested it with a U on an f shell, and without a U another choice of orbitals often changes a share by 10 to 60% of itself, and typically moves a centre by 0.1 eV, or by 0.3 for an early metal's d and 0.7 for a metal's p."}, "notes": ["The DFT code projects the states on free atoms' orbitals, made orthogonal by Löwdin's method, and our own script averages over energy, so counts and shares are approximate.", "A shell's centre is the mean energy of the middle 80% of its filled states, over all its element's atoms, and its marks are the means around their 10% and 90% points. Its count includes its share of the bonds, so a formally empty shell has one too.", "Energies are from the valence-band top, and states are counted down to −12 eV, or −17 for Rb 4p, Np 6d and I 5p. A shell may have gaps between its marks, so its centre is a mean and needn't be a level. Weight in a distant band can pull a mark far out, and the centre too.", "The U lowers the filled states of the shell that it acts on and raises the empty ones, so these figures depend on its size.", "In reality the 5f states of Np are much changed by spin–orbit coupling and by correlation, which are left out, so their figures are only a rough guide.", "The shares of the highest filled and the lowest empty state are means over any states that are degenerate with them. Those within 0.3 eV can differ, since a flatter band nearby can outweigh that state.", "The rest of the states lies in shells that aren't named, such as most elements' outer s, or in no orbital, as between the atoms. Most metals' empty p shells aren't projected on, so their neighbours' counts and shares take in part of that weight.", "The d shell of Np is wide enough to take in part of the neighbours' states, so its weight in the filled states can be too high.", "These states are calculated without spin–orbit coupling, which would split I 5p and Rb 4p.", "The remaining notes are on the crystal's structure and ground state.", "The ground state's moments on neptunium are the spins alone, without the orbital moments that spin–orbit coupling brings. The real moments on neptunium, and their order, may be quite different, or they may vanish.", "r²SCAN+U can choose the wrong magnetic order, or give one to a crystal that really has none."], "caution": "The crystal's structure or ground state is in some doubt; see the notes after the results.", "values": {"filled_shells": {"Rb 4p": {"electrons_per_atom": 6.0, "centre_eV": -10.31, "lower_mark_eV": -10.4, "upper_mark_eV": -10.3}, "Np 6d": {"electrons_per_atom": 1.8, "centre_eV": null, "lower_mark_eV": null, "upper_mark_eV": -1.4}, "Np 5f": {"electrons_per_atom": 4.2, "centre_eV": -0.5, "lower_mark_eV": -1.5, "upper_mark_eV": -0.1}, "I 5p": {"electrons_per_atom": 5.5, "centre_eV": -1.55, "lower_mark_eV": -2.5, "upper_mark_eV": -0.8}}, "shares_within_0.3_eV_of_the_valence_band_top_percent": {"Np 5f": 72, "I 5p": 27, "the rest": 1}, "shares_within_0.3_eV_of_the_conduction_band_bottom_percent": {"Np 5f": 96, "I 5p": 3, "the rest": 1}, "shares_of_the_highest_filled_state_percent": {"Np 5f": 59, "I 5p": 41, "the rest": 1}, "shares_of_the_lowest_empty_state_percent": {"Np 5f": 98, "I 5p": 1, "the rest": 1}, "other_spins_edge_below_the_valence_band_top_eV": 0.69, "other_spins_edge_above_the_conduction_band_bottom_eV": 0.82, "top_and_bottom_have_opposite_spins": false}, "structure": {"cell": {"a": 8.211, "c": 22.736}, "sites": [["Rb", "3a", 0, 0, 0], ["Na", "3a", 0, 0, 0.1934], ["Na", "3a", 0, 0, 0.7071], ["Np", "3a", 0, 0, 0.5191], ["I", "9b", 0.009, 0.3376, 0.1128], ["I", "9b", 0.0758, 0.7293, 0.2746]], "relaxed_in": "r²SCAN+U (U = 1 eV on Np)", "starting_structure": "a calculated one from the Alexandria database"}, "ground_state": {"method": "r²SCAN+U", "program": "dft", "energy_above_hull_meV_per_atom": 28, "magnetic_order": "ferromagnetic", "kind_of_order_is_decided_in_this_method": false}, "notes_on_the_results": {"notes": ["Part of Np 6d lies far down, among the s bands, which pull its lower mark down to −11.7 eV, and can pull its centre too, which comes out at −3.06 eV, so neither is given as a value.", "The highest energy at which Rb 4p holds most of the states is −10.27 eV, and the next band begins 7.25 eV above that.", "The remaining notes are on the crystal's structure and ground state.", "The magnetic order is undecided, since the lowest states are too close to rank with confidence. The spins lie 8.2 Å or more apart and hardly couple, so they would be paramagnetic at all but the lowest temperatures.", "The gap depends on the order: in r²SCAN+U and on the same k-points, another state, with opposed spins and no net moment, has a gap that is 0.06 eV wider.", "The electrons with a U may settle in several states, and this is the lowest that a search found in this cell."]}, "run_times": {"this_property": ["r²SCAN+U single point with density of states (10 atoms, 4×4×4 k-mesh, 8×8×8 k-mesh for the density of states, spin-polarised): 2.8 min on 16 vCPUs (Intel Xeon)."]}}